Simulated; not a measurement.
{"formula": "BaAg6Si2", "space_group": "P4/mmm", "property": "plasma frequency and Fermi velocity", "method": {"name": "r²SCAN", "program": "The DFT code and BoltzTraP2 26.3.1", "known_error": "In our tests on 28 metals, its plasma frequencies missed the measured ones by 13% in the median and were mostly too high, most of all in the magnets Fe and FeSn, at 1.7 and 2.6 times the measured."}, "notes": ["BoltzTraP2 interpolated the bands from 288 irreducible k-points. The sums over the Fermi surface are at 300 K, without spin–orbit coupling. The plasma frequency is Drude's, unscreened. All electrons are taken to have one mean free path λ, which isn't calculated. Correlations that make electrons heavier are left out."], "values": {"plasma_frequency_eV": 4.91, "rms_fermi_velocity_1e5_m_per_s": 8.23, "resistivity_times_mean_free_path_1e-16_ohm_m2": 17.3, "lowest_plasma_frequency_eV": 4.88, "highest_plasma_frequency_eV": 4.93, "resistivity_times_mean_free_path_along_best_axis_1e-16_ohm_m2": 17.0, "resistivity_times_mean_free_path_along_worst_axis_1e-16_ohm_m2": 17.9}, "structure": {"cell": {"a": 4.596, "c": 8.448}, "sites": [["Ba", "1a", 0, 0, 0], ["Ag", "1b", 0, 0, 0.5], ["Ag", "1d", 0.5, 0.5, 0.5], ["Ag", "4i", 0, 0.5, 0.2995], ["Si", "2h", 0.5, 0.5, 0.146]], "relaxed_in": "r²SCAN", "starting_structure": "a calculated one from the Alexandria database"}, "ground_state": {"method": "r²SCAN", "program": "dft", "energy_above_hull_meV_per_atom": 47, "magnetic_order": "none"}, "notes_on_the_results": {"notes": ["The plasma frequency is 4.93 eV in the ab plane and 4.88 along c, with a root mean square of 4.91. On their own k-mesh, these sums have 0.27 states per eV and atom at the Fermi level.", "The resistivity times λ is 17.0 × 10⁻¹⁶ Ω m² in the ab plane and 17.9 along c, with a harmonic mean of 17.3."]}, "run_times": {"this_property": ["r²SCAN single point with band energies (9 atoms, 294 k-points, bands at 50 k-points): 18 s on 4 vCPUs (AMD EPYC).", "r²SCAN single point with band energies, 4 runs (9 atoms, 294 k-points): from 10 s (bands at 126 k-points) to 15 s (bands at 320 k-points) on 16 vCPUs (AMD EPYC), summing to 50 s.", "BoltzTraP2, band interpolation and Boltzmann transport, 3 runs (9 atoms, 6 bands): from 11 s (50 irreducible k-points) to 12 s (288 irreducible k-points) on 4 vCPUs (AMD EPYC), summing to 35 s.", "Together these used 17 vCPU-minutes."]}}